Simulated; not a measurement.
{"formula": "TmPtSi", "space_group": "Pnma", "property": "surface energy and work function", "of": {"face": "(1 0 0)", "terminations": ["Si, with Pt at 0.09 Å beneath it as cut", "2 Tm, with Si at 1.29 Å beneath it as cut"]}, "method": {"name": "r²SCAN on a slab", "program": "our DFT code", "known_error": "In our r²SCAN tests, work functions were 0.2 eV too low on average and up to 0.7 (37 faces of 16 crystals), and five elements' mean surface energies within 21% of measurement; compounds' are untested."}, "notes": ["The surface stress is rough: in our test on one face of a metal, it went from 0.8 to 1.9 N/m with the mesh and the thickness.", "The cut breaks 19.2 Tm–Pt (2.94 to 3.16 Å), 19.2 Tm–Si (2.93 to 3.13 Å), 6.4 Pt–Si (2.68 Å) and 6.4 Tm–Tm (3.52 Å) bonds per nm², for the two new faces together.", "The slab's two sides differ, so its energy and stress are their means, and any pair of numbers is in the order of the terminations.", "The slab is bare and stoichiometric. A learned potential (PET-OMat) chose its cut and starting positions, from which r²SCAN relaxed it, with its middle held. A reconstruction may have been missed, and no other thickness was tried.", "The values leave out spin–orbit coupling.", "The remaining notes are on the crystal's structure and ground state.", "A real form can lie above another if it is made at high pressure or temperature. DFT can also misrank two forms, as r²SCAN puts rutile above anatase, and hcp Co above bcc.", "Tm is calculated as trivalent, with its 4f electrons held in the core, so their moment and levels are left out. Its PAW file is pslibrary's, regenerated with an added f projector that was set by agreement with VASP.", "The ground state's values with spin–orbit coupling are our DFT code's without it, plus the changes that VASP finds in r²SCAN, since our DFT code can't add it with our PAW files that hold 4f electrons in the core."], "caution": "The crystal's structure or ground state is in some doubt; see the notes after the results.", "structure": {"cell": {"a": 6.885, "b": 4.233, "c": 7.392}, "sites": [["Tm", "4c", 0.0036, 0.25, 0.2018], ["Pt", "4c", 0.2986, 0.25, 0.9151], ["Si", "4c", 0.1876, 0.25, 0.5888]], "relaxed_in": "r²SCAN", "starting_structure": "a calculated one from the Materials Project", "slab": {"atoms": 24, "thickness_A": 13.8, "surface_cell": {"a": 4.23, "b": 7.39, "gamma": 90.0}}}, "values": {"mean_surface_energy_J_per_m2": 1.79, "work_function_eV": [5.01, 3.34], "mean_tensile_surface_stress_averaged_over_directions_N_per_m": 1.4, "outer_atoms_move_out_from_slab_middle_A": [{"Si": -0.06}, {"Tm": -0.14}]}, "ground_state": {"method": "r²SCAN", "program": "our DFT code", "energy_above_hull_meV_per_atom": 6, "magnetic_order_without_4f_moments": "none"}, "notes_on_the_results": {"notes": ["Another cut of this face gives 1.75 J/m².", "The remaining notes are on the crystal's structure and ground state.", "The crystal lies 6 meV per atom above another structure of this formula, one built by analogy with a form of YPdSi, in space group Pmmn."]}, "run_times": {"this_property": ["The learned potential PET-OMat, first guess at the structure, which DFT may not use (12 atoms): 7 s on 4 vCPUs (AMD EPYC).", "The learned potential PET-OMat, screening and relaxations of candidate slabs, 3 runs (at most 112 atoms): from 34 s (1 face) to 3.0 min (14 faces) on 16 vCPUs, summing to 4.2 min.", "Our DFT code, r²SCAN relaxation in a fixed cell, 4 runs (cell with vacuum): from 16 s (24 atoms, 54 k-points, 5 steps) to 66 s (24 atoms, 45 k-points, 5 steps) on 16 vCPUs, summing to 2.4 min.", "Our DFT code, r²SCAN single point, 7 runs: from 9 s (12 atoms, 936 k-points) to 81 s (24 atoms, 104 k-points, cell with vacuum) on 16 vCPUs, summing to 3.9 min.", "Together these used 2.8 vCPU-hours.", "These runs were for 4 cuts of its faces together."]}}